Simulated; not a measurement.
{"formula": "Ca2Pt3Zn", "space_group": "R-3m", "property": "orbital make-up of the electronic states", "method": {"name": "r²SCAN, with Löwdin's projections of the states", "program": "our DFT code", "known_error": "In our tests on 61 crystals, our DFT code and VASP agreed within 0.05 eV on a centre and 1 point on a share nine times in ten, but another choice of orbitals often changes a share by 10 to 60% of itself, and typically moves a centre by 0.1 eV, or by 0.3 for an early metal's d and 0.7 for a metal's p."}, "notes": ["Our DFT code projects the states on free atoms' orbitals, made orthogonal by Löwdin's method, and our own script averages over energy, so counts and shares are approximate.", "A shell's centre is the mean energy of the middle 80% of its filled states, over all its element's atoms, and its marks are the means around their 10% and 90% points. Its count includes its share of the bonds, so a formally empty shell has one too.", "In our tests against measurement (in arXiv:1505.05245 and arXiv:2007.11150), r²SCAN put the d states of Zn and Cd 1.6 to 3.2 eV too high.", "Energies are from the Fermi level, and states are counted down to −12 eV, or −17 for Zn 3d. A shell may have gaps between its marks, so its centre is a mean and needn't be a level. Weight in a distant band can pull a mark far out, and the centre too.", "Densities of states are of both spins, and are converged to about 5%, except beside narrow peaks and in dips. Those at the Fermi level are averaged over about 0.1 eV, so beside a steep edge they take in its tail.", "The empty d shell of Ca is projected on for the shares, and not for the counts.", "The d shell of Ca is wide enough to take in part of the neighbours' states, so its weight at the Fermi level can be too high.", "These states are calculated without spin–orbit coupling, which would split Pt 5d."], "caution": "Some of these results are doubtful; see the notes after them.", "structure": {"cell": {"a": 5.56, "c": 12.343}, "sites": [["Ca", "6c", 0, 0, 0.3746], ["Pt", "9d", 0.5, 0, 0.5], ["Zn", "3a", 0, 0, 0]], "relaxed_in": "r²SCAN", "starting_structure": "a calculated one from the Alexandria database"}, "values": {"filled_shells": {"Pt 5d": {"electrons_per_atom": 9.3, "centre_eV": -3.27, "lower_mark_eV": -5.0, "upper_mark_eV": -1.6}, "Zn 3d": {"electrons_per_atom": 10.0, "centre_eV": -7.41, "lower_mark_eV": -7.7, "upper_mark_eV": -6.7}}, "states_at_the_fermi_level_per_eV_per_atom": 0.29, "mean_states_per_eV_per_atom_in_ranges_from_the_fermi_level": {"−1.5 to 0 eV": 0.38, "−0.3 to 0 eV": 0.34, "0 to 0.3 eV": 0.3, "0 to 1.5 eV": 0.38}, "shares_at_the_fermi_level_percent": {"Pt 5d": 30, "Ca 3d": 19, "Zn 3d": 1, "the rest": 50}, "states_at_the_fermi_level_per_eV_per_atom_of_its_element": {"Ca 3d": 0.17, "Pt 5d": 0.17, "Zn 3d": 0.011}}, "ground_state": {"method": "r²SCAN", "program": "our DFT code", "energy_above_hull_meV_per_atom": 0, "magnetic_order": "none"}, "notes_on_the_results": {"notes": ["Within 1.5 eV of the Fermi level the density of states, per eV and atom and averaged over about 0.1 eV, is highest (0.79) at the lower end of that range. Within 1.5 eV of the Fermi level it is lowest (0.26) at −1.15 eV.", "The rest of the states lies in shells that aren't named, such as most elements' outer s, or in no orbital, as between the atoms. At the Fermi level it is so large that the named shells are a poor description. Most metals' empty p shells aren't projected on, so their neighbours' counts and shares take in part of that weight."]}, "run_times": {"this_property": ["Our DFT code, r²SCAN single point with density of states, 2 runs (6 atoms, 8×8×8 k-mesh, 15×15×15 k-mesh for the density of states): 12 to 14 s each on 16 vCPUs (AMD EPYC).", "Of these, the runs added for the analysis of the shells (methods run: r²SCAN) used 3.7 vCPU-minutes.", "Of these, the runs added for the analysis of the Fermi level (methods run: r²SCAN) used 3.2 vCPU-minutes.", "A calculation may also rest on runs that weren't added for it."]}}